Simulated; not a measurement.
{"formula": "Cr2Ni13", "space_group": "P-1", "property": "magnetic ground state among collinear orders", "method": {"name": "r²SCAN", "program": "dft", "known_error": "On metals of V to Ni other than oxides and halides in our tests, it told rightly whether a magnet has a net moment or is an antiferromagnet in 82 of 96, made strong magnets' net moments 14% too large on average, and gave moments to 13 of 22 that have no magnetic order. Its competing phases and elements may have used any of our builds. Put on one zero, their energies agreed within 0.13 meV per atom in nine of ten, but about one magnetic run in fifty ended in another state."}, "notes": ["The moments are spins alone, and a site's is that within a sphere whose radius is about 0.4 of its atom's shortest bond.", "A label such as Ni1 counts that element's sites, in the structure's order.", "Moments that are too large can reverse the polarisation's sign, as they do in iron.", "r²SCAN puts the magnetic metals Cr, Fe and Co too low in energy beside many of their compounds, so one that has been made can seem unstable, most of all where that element is among its competing phases.", "In our tests r²SCAN made most magnetic metals' net moments too large, a few by over half. A weak moment can be several times too large, and even a large one may not be real."], "caution": "Some of these results are doubtful; see the notes after them.", "values": {"magnetic_order": "ferrimagnetic", "kind_of_order_is_decided_in_this_method": false, "net_moment_μB_per_formula_unit": 6.87, "magnetisation_T": 0.49, "site_moments_μB": {"Cr": [2.49, -2.64], "Ni1": [0.63, 0.55], "Ni2": [0.59, 0.53], "Ni3": [0.6, 0.48], "Ni4": [0.73, 0.7], "Ni5": [0.48, 0.44], "Ni6": [0.62, 0.57], "Ni7": [0.72, 0.67]}, "spin_polarisation_at_fermi_level_percent": -53, "list_of_orders": [{"order": "the ground state's order (spins opposed in all of the Cr–Cr pairs at 3.47 Å, none at 4.27 Å, all at 4.30 Å, none at 4.33 Å and none at 4.97 Å)", "energy_meV_per_magnetic_atom": -9.5}, {"order": "spins opposed in none of the Cr–Cr pairs at 3.47 Å, all at 4.27 Å, all at 4.30 Å, none at 4.33 Å and all at 4.97 Å", "energy_meV_per_magnetic_atom": -6.7}, {"order": "parallel spins", "energy_meV_per_magnetic_atom": 0}, {"order": "parallel spins on Cr with Ni1, Ni2, Ni3, Ni4, Ni5, Ni6 and Ni7 opposed", "energy_meV_per_magnetic_atom": 6.5}]}, "structure": {"cell": {"a": 4.307, "b": 6.075, "c": 6.559, "alpha": 71.87, "beta": 83.76, "gamma": 89.77}, "sites": [["Cr", "2i", 0.1333, 0.269, 0.1993], ["Ni", "1a", 0, 0, 0], ["Ni", "2i", 0.0672, 0.1354, 0.6023], ["Ni", "2i", 0.2026, 0.4023, 0.7954], ["Ni", "2i", 0.268, 0.537, 0.4005], ["Ni", "2i", 0.3326, 0.669, 1.0014], ["Ni", "2i", 0.4012, 0.8031, 0.5982], ["Ni", "2i", 0.4679, 0.9319, 0.1996]], "relaxed_in": "r²SCAN", "starting_structure": "a calculated one from the Alexandria database"}, "ground_state": {"method": "r²SCAN", "program": "dft", "energy_above_hull_meV_per_atom": 38}, "notes_on_the_results": {"notes": ["By their coarse meshes of k-points, the list's energies can be several meV off.", "The polarisation is averaged over about 0.1 eV, and is negative since it favours the minority spin.", "The magnetic order is undecided, since the lowest states are too close to rank with confidence. One of them has a net moment of 7.4 μB per formula unit, and the values are for another. Spins are parallel out to 2.45 Å, and opposed in all of the Cr–Ni3 pairs at 2.47 Å and in none of the Ni2–Ni7 pairs at 2.47 Å. That leaves out the Ni atoms with smaller moments.", "This is the lowest state found from 18 collinear starts. The list's distances and energies, per magnetic atom, are from rougher runs with fewer k-points, on the structure relaxed from parallel spins. With the two compared states relaxed and with the full k-points, this state lies 10.5 meV per magnetic atom below parallel spins. The list leaves out further states, from +12.1 up. The atoms that count as magnetic here are all of the Cr and 77% of the Ni.", "In its magnetic order, a distortion shifts atoms by up to 0.02 Å, which is averaged out in the structure that is given."]}}